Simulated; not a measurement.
{"formula": "Y2Ni4Sn3", "space_group": "Cmce", "property": "Bader charges", "method": {"name": "r²SCAN, with Bader's analysis of the density", "program": "our DFT code", "known_error": "In our tests on over 100 crystals, our DFT code's and VASP's mean charges of an element differed by 0.01 e in the median, and by about 0.3 e at most, in perchlorates, where our DFT code's match a calculation with all the electrons."}, "notes": ["Sites are numbered by element in the order of the structure's list, and are given only where an element's atoms differ by 0.05 e or more.", "A Bader charge is not an oxidation state: in a salt it's usually smaller, and in an alloy it also counts how the atoms share the space.", "Our own script averages the atoms' charges, and gives any maximum of the density on a bond between two like atoms of a non-metal or metalloid to those atoms.", "Electrons between the atoms, as in an electride, count as an atom's unless the density has a maximum there.", "The values leave out spin–orbit coupling."], "structure": {"cell": {"a": 5.885, "b": 15.902, "c": 6.914}, "sites": [["Y", "8f", 0, 0.1025, 0.4137], ["Ni", "8e", 0.25, 0.4257, 0.25], ["Ni", "8f", 0, 0.1636, 0.0085], ["Sn", "4a", 0, 0, 0], ["Sn", "8e", 0.25, 0.2615, 0.25]], "relaxed_in": "r²SCAN", "starting_structure": "a calculated one from the Alexandria database"}, "values": {"mean_charges_e": {"Y": 1.62, "Ni": -0.66, "Sn": -0.2}, "charges_of_unlike_sites_e": {"Sn1": -0.33, "Sn2": -0.13}, "mean_basin_volumes_Å3": {"Y": 15.8, "Ni": 16.2, "Sn": 21.7}}, "ground_state": {"method": "r²SCAN", "program": "our DFT code", "energy_above_hull_meV_per_atom": 89, "magnetic_order": "none"}, "run_times": {"this_property": ["Our DFT code, r²SCAN single point with Bader charges (18 atoms, 320 k-points): 44 s on 16 vCPUs (Intel Xeon)."]}}